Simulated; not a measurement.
{"formula": "Ce2HSe2F", "space_group": "P-6m2", "property": "orbital make-up of the electronic states", "method": {"name": "r²SCAN, with Löwdin's projections of the states", "program": "our DFT code", "known_error": "In our tests on 61 crystals, our DFT code and VASP agreed within 0.05 eV on a centre and 1 point on a share nine times in ten, but another choice of orbitals often changes a share by 10 to 60% of itself, and typically moves a centre by 0.1 eV, or by 0.3 for an early metal's d and 0.7 for a metal's p."}, "notes": ["Our DFT code projects the states on free atoms' orbitals, made orthogonal by Löwdin's method, and our own script averages over energy, so counts and shares are approximate.", "The remaining notes are on the crystal's structure and ground state.", "r²SCAN leaves the 4f electron of trivalent Ce at the Fermi level, which can make an insulator a metal. A partly filled 4f shell has several states in r²SCAN, and a calculation can end in one that is up to 0.1 eV per atom above the lowest.", "Beside the open 4f shell of trivalent Ce, Eu or Yb, the gap in r²SCAN usually opens at the 4f levels, and was 4 to 8 times too narrow in our tests on five oxides.", "r²SCAN can choose the wrong magnetic order, or give one to a crystal that really has none."], "caution": "The crystal's structure or ground state is in some doubt; see the notes after the results.", "values": {"filled_shells": null, "shares_of_the_band_edges_percent": null}, "structure": {"cell": {"a": 4.132, "c": 8.084}, "sites": [["Ce", "1a", 0, 0, 0], ["Ce", "1d", "1/3", "2/3", 0.5], ["H", "1b", 0, 0, 0.5], ["Se", "2i", "2/3", "1/3", 0.2555], ["F", "1c", "1/3", "2/3", 0]], "relaxed_in": "r²SCAN", "starting_structure": "a calculated one from the Open Quantum Materials Database"}, "ground_state": {"method": "r²SCAN", "program": "our DFT code", "energy_above_hull_meV_per_atom": 6, "magnetic_order": "ferromagnetic", "kind_of_order_is_decided_in_this_method": false}, "notes_on_the_results": {"notes": ["A run for this analysis departs from the ground state's: the gap between the same k-points is 0.14 eV in place of 0.36. So one of the two isn't converged, or they are in different states. For that reason its figures, which follow, don't count as the crystal's values. Filled states per atom, of the shells that this analysis covers, with their centre, and in brackets their mean energies around the 10% and the 90% mark: Ce 5d, 1.4 electrons at −3.52 eV (−6.94 to −2.19); Ce 4f, 1.2 electrons at −0.35 eV (−2.69 to −0.04); H 1s, 1.2 electrons at −3.27 eV (−4.65 to −2.03); Se 4p, 4.6 electrons at −2.93 eV (−4.11 to −2.15); F 2p, 5.4 electrons at −7.18 eV (−7.65 to −6.07). Energies are from the valence-band top, and states are counted down to −12 eV. A shell may have gaps between its marks, and a little weight in a distant band can pull either one far out. The d shell of Ce is wide enough to take in part of its neighbours' states, so its count can be too high.", "A run for this analysis departs from the ground state's: the gap between the same k-points is 0.14 eV in place of 0.36. So one of the two isn't converged, or they are in different states. For that reason its figures, which follow, don't count as the crystal's values. States within 0.3 eV of the valence-band top: 97% Ce 4f, 1% Ce 5d and 1% Se 4p. The highest filled state itself is 95% Ce 4f, 2% Se 4p, 2% Ce 5d and 1% H 1s. States within 0.3 eV of the conduction-band bottom: 95% Ce 4f, 3% Ce 5d and 1% Se 4p. The lowest empty state itself is 69% Ce 4f, 25% Ce 5d, 2% Se 4p, 1% H 1s and 3% in other orbitals. The analysis covers only Ce 5d, Ce 4f, H 1s, Se 4p and F 2p, so any other shell, such as the s of Ce, counts among the other orbitals, however large its part. The other spin's edge lies 1.59 eV below the top and 0.26 eV above the bottom. The top and the bottom have the same spin.", "The remaining notes are on the crystal's structure and ground state.", "Relaxing the crystal in its magnetic order failed or led to another order, so its structure is not its own minimum.", "A distortion to a lower symmetry shifts atoms by up to 0.03 Å, which is averaged out in the structure that is given."]}, "run_times": {"this_property": ["Our DFT code, r²SCAN single point with density of states, 2 runs (24 atoms, 392-point k-mesh for the density of states, spin-polarised): 12 min (4×4×4 k-mesh) and 13 min (150 k-points) on 16 vCPUs (Intel Xeon)."]}}